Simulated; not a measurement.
{"formula": "BaSn2S4", "space_group": "Pnma", "property": "refractive index and optical absorption", "method": {"name": "r²SCAN+rVV10 by independent particles, moved to HSE06's gap, without excitons, local fields, phonons or spin–orbit coupling", "program": "dft", "known_error": "In our tests on 54 crystals with direct gaps over 1.2 eV, it missed the refractive index measured below the gap by 3% on average, while Abbe numbers were about a quarter too high, and absorption near the edge was often only half the measured."}, "notes": ["The onsets share the error of HSE06's gap. In our tests on 150 semiconductors to which it gave 1 to 4 eV, HSE06 missed the measured gap by 0.3 eV on average, and was up to about 1 eV too narrow in ionic ones.", "Coordinates of k are in the reciprocal axes of the conventional cell.", "The remaining notes are on the crystal's structure and ground state.", "The gap in r²SCAN+rVV10 is typically 20 to 30% too narrow, by our tests."], "values": {"refractive_index_at_long_wavelengths": 2.4, "electronic_permittivity": 5.76, "refractive_index_at_589_nm": 2.65, "refractive_index_at_589_nm_by_polarisation": {"along a": 2.57, "along b": 2.7, "along c": 2.69}, "birefringence_at_long_wavelengths": 0.1, "birefringence_at_589_nm": 0.136, "abbe_number": null, "onset_of_direct_absorption_at_1_per_μm_eV": 2.25, "onset_above_band_gap_eV": 0.21, "onset_of_direct_absorption_at_10_per_μm_eV": 2.66, "direct_absorption_at_589_nm_per_μm": 0, "efficiency_of_an_ideal_solar_cell_0.5_μm_thick_by_direct_absorption_percent": 15.6}, "structure": {"cell": {"a": 14.942, "b": 8.839, "c": 6.649}, "sites": [["Ba", "4c", 0.2287, 0.25, 0.4689], ["Sn", "4a", 0, 0, 0], ["Sn", "4c", 0.419, 0.25, 0.9047], ["S", "4c", 0.0642, 0.25, 0.7548], ["S", "4c", 0.4219, 0.25, 0.2621], ["S", "8d", 0.1563, 0.5375, 0.2546]], "relaxed_in": "r²SCAN+rVV10", "starting_structure": "a calculated one from the Alexandria database"}, "ground_state": {"method": "r²SCAN+rVV10", "program": "dft", "energy_above_hull_meV_per_atom": 102, "magnetic_order": "none"}, "notes_on_the_results": {"notes": ["Every transition is moved up by 0.52 eV, which makes the least direct gap 2.16 eV, as in HSE06. The band gap in HSE06 is 2.04 eV, and without phonons nothing is absorbed between the two.", "The transition across r²SCAN+rVV10's least direct gap, at a point near k = (0, 0, 0.22), is weak: its Kane energy 2|p|²/m is 0.07 eV, as a mean over polarisations (0.00 along a, 0.21 along b and 0.00 along c). The first transition at that point whose mean Kane energy is 1 eV or more lies 1.52 eV higher.", "Some polarisation reaches 1 per μm at 2.17 eV, and at 2.48 eV all of them do, a spread of 0.31 eV. By axis, it is first reached at 2.48 eV along a, 2.17 eV along b and 2.48 eV along c.", "Up to 9 eV, the mean ε₂, smoothed by 0.1 eV, has peaks of 2.3 at 2.7 eV, 8.5 at 4.4 eV and 8.5 at 6.2 eV.", "The mean index rises by 0.3397 from 656 to 486 nm, for an Abbe number of 4.9, which doesn't count, since the crystal absorbs at or near those wavelengths.", "Sunlight (AM1.5G) offers 13.7 mA/cm² above the band gap of 2.04 eV, of which a film 500 nm thick on a mirror, with no reflection at its front, absorbs 9.8 by direct transitions. With only the radiative loss of a perfect absorber with that gap, a film's efficiency would be 15.6%."]}, "run_times": {"this_property": ["HSE06 single point with band energies (28 atoms, 8 k-points, bands at 6 k-points): 30 s on 32 vCPUs (AMD EPYC).", "r²SCAN+rVV10 single point with independent-particle optics (28 atoms, 24 k-points, 12-point k-mesh for the optics, 296 bands, k·p interpolation between the k-points): 56 s on 16 vCPUs (AMD EPYC).", "r²SCAN+rVV10 single point with independent-particle optics (28 atoms, 24 k-points, 1 k-point for the optics, 74 empty bands): 32 s on 16 vCPUs (AMD EPYC).", "Together these used 39 vCPU-minutes."]}}